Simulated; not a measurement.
{"formula": "Mg5InSn3", "space_group": "P6_3/mcm", "property": "Bader charges", "method": {"name": "r²SCAN, with Bader's analysis of the density", "program": "our DFT code", "known_error": "In our tests on over 100 crystals, our DFT code's and VASP's mean charges of an element differed by 0.01 e in the median, and by about 0.3 e at most, in perchlorates, where our DFT code's match a calculation with all the electrons."}, "notes": ["A Bader charge is not an oxidation state: in a salt it's usually smaller, and in an alloy it also counts how the atoms share the space.", "Our own script averages the atoms' charges, and gives any maximum of the density on a bond between two like atoms of a non-metal or metalloid to those atoms.", "Electrons between the atoms, as in an electride, count as an atom's unless the density has a maximum there.", "The values leave out spin–orbit coupling.", "The remaining notes are on the crystal's structure and ground state.", "r²SCAN puts grey tin, the reference for Sn, about 0.1 eV per atom too far below white tin, the metal (against the real difference in Mehl et al., arXiv:2010.07168). So a metal's formation energy can be about 0.1 eV too high for each Sn atom, as our fit to measured intermetallics also finds, with a wide scatter. That changes its energy above the hull only where elemental Sn is a competing phase."], "values": {"mean_charges_e": {"Mg": 1.48, "In": -0.7, "Sn": -2.24}, "mean_basin_volumes_Å3": {"Mg": 7.8, "In": 30.7, "Sn": 46.5}}, "structure": {"cell": {"a": 8.858, "c": 6.16}, "sites": [["Mg", "4d", "1/3", "2/3", 0], ["Mg", "6g", 0.3015, 0, 0.25], ["In", "2b", 0, 0, 0], ["Sn", "6g", 0.6292, 0, 0.25]], "relaxed_in": "r²SCAN", "starting_structure": "a calculated one from the Alexandria database"}, "ground_state": {"method": "r²SCAN", "program": "our DFT code", "energy_above_hull_meV_per_atom": 132, "magnetic_order": "none"}, "run_times": {"this_property": ["Our DFT code, r²SCAN single point with Bader charges (18 atoms, 288 k-points): 10 s on 16 vCPUs (AMD EPYC)."]}}